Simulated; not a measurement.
{"formula": "PON3H6", "space_group": "P2_1/c", "property": "band gap", "method": {"name": "HSE06, without phonons or spin–orbit coupling, but for the values that name the coupling", "program": "dft", "known_error": "In our tests on crystals of molecules or rare-gas atoms, HSE06's gap was 2 to 4.6 eV narrower than our G₀W₀'s and 3.8 narrower than one measured band gap, though 0.3 above one edge of absorption."}, "values": {"band_gap_eV": 6.53, "gap_type": "direct", "valence_top_at": "Γ", "conduction_bottom_at": "Γ", "least_direct_gap_eV": 6.53, "band_gap_with_spin_orbit_eV": 6.53}, "structure": {"cell": {"a": 8.19, "b": 8.565, "c": 5.35, "beta": 95.66}, "sites": [["P", "4e", 0.25, 0.0292, 0.3294], ["O", "4e", 0.2358, 0.5611, 0.0675], ["N", "4e", 0.0903, 0.1478, 0.2842], ["N", "4e", 0.2811, 0.5933, 0.6042], ["N", "4e", 0.4017, 0.1539, 0.3158], ["H", "4e", 0.0201, 0.6003, 0.1836], ["H", "4e", 0.0832, 0.2108, 0.1213], ["H", "4e", 0.246, 0.7066, 0.618], ["H", "4e", 0.2719, 0.555, 0.4231], ["H", "4e", 0.4046, 0.2407, 0.4468], ["H", "4e", 0.5153, 0.1058, 0.3149]], "relaxed_in": "r²SCAN+rVV10", "starting_structure": "a measured one from the Crystallography Open Database"}, "ground_state": {"method": "r²SCAN+rVV10", "program": "dft", "energy_above_hull_meV_per_atom": 3, "band_gap_eV": 5.32, "magnetic_order": "none"}, "notes_on_the_results": {"notes": ["Spin–orbit coupling doesn't change the gap in r²SCAN on this structure, and so is taken not to change HSE06's.", "The remaining notes are on the crystal's structure and ground state.", "Its volume ends 6% smaller than in the measured structure from which it began. The calculation leaves out thermal and zero-point expansion."]}, "run_times": {"this_property": ["HSE06 single point with band energies (44 atoms, 16 k-points, bands at 4 k-points): 19 s on 16 vCPUs (AMD EPYC).", "r²SCAN single point (44 atoms, 24 k-points): 11 s on 4 vCPUs (AMD EPYC).", "r²SCAN single point (44 atoms, 112 k-points): 10 s on 16 vCPUs (AMD EPYC).", "r²SCAN single point with band energies, 2 runs (44 atoms, 24 k-points): 6 s (bands at 5 k-points) and 13 s (bands at 76 k-points) on 16 vCPUs (AMD EPYC).", "r²SCAN+SOC single point with band energies (44 atoms, 24 k-points, with a search for the band edges over many further k-points): 16 s on 16 vCPUs (AMD EPYC).", "Together these used 18 vCPU-minutes.", "Of these, the runs added for a study of the band edges with spin–orbit coupling (methods run: r²SCAN, r²SCAN+SOC) used 13 vCPU-minutes.", "A calculation may also rest on runs that weren't added for it."]}}